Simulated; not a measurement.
{"formula": "C34H22S4", "space_group": "C2/m", "property": "refractive index and optical absorption", "method": {"name": "r²SCAN+rVV10 by independent particles, moved to HSE06's gap, without excitons, local fields, phonons or spin–orbit coupling", "program": "dft", "known_error": "In our tests on three crystals of molecules or rare-gas atoms the refractive index was 6 to 9% too high, partly because their relaxed cells are denser than the measured ones."}, "notes": ["Local fields, which are strong in a molecule or a molecular ion, would lower the index most along its bonds, and can halve the birefringence.", "The onsets rest on HSE06's gap, which is too narrow in such crystals, and leave out excitons, which lower a real edge and so take back much of that error, or reverse it. In our two tests, that gap lay 0.3 and 0.4 eV above the measured edge of absorption.", "Coordinates of k are in the reciprocal axes of the conventional cell."], "caution": "The crystal's structure or ground state is in some doubt; see the notes after the results.", "values": {"refractive_index_at_long_wavelengths": 2.43, "electronic_permittivity": 6.16, "refractive_index_at_589_nm": 1.67, "refractive_index_at_589_nm_by_polarisation": {"at 34° from c": 3.32, "along b": 0.03, "at 24° from a": 1.69}, "birefringence_at_long_wavelengths": 1.167, "birefringence_at_589_nm": 3.288, "abbe_number": null, "onset_of_direct_absorption_at_1_per_μm_eV": 1.25, "onset_above_band_gap_eV": 0.0, "onset_of_direct_absorption_at_10_per_μm_eV": 1.77, "direct_absorption_at_589_nm_per_μm": null, "efficiency_of_an_ideal_solar_cell_0.5_μm_thick_by_direct_absorption_percent": 32.0}, "structure": {"cell": {"a": 10.385, "b": 20.991, "c": 6.042, "beta": 100.13}, "sites": [["C", "4g", 0, 0.1089, 0], ["C", "4g", 0, 0.2421, 0], ["C", "4g", 0, 0.3132, 0], ["C", "8j", 0.073, 0.3432, 0.1887], ["C", "8j", 0.0688, 0.142, 0.8588], ["C", "8j", 0.0694, 0.2082, 0.8603], ["C", "8j", 0.1419, 0.3125, 0.3815], ["C", "8j", 0.1831, 0.4185, 0.4921], ["C", "8j", 0.201, 0.3533, 0.5464], ["C", "8j", 0.2323, 0.467, 0.6427], ["H", "4g", 0, 0.0573, 0], ["H", "8j", 0.1226, 0.1165, 0.7482], ["H", "8j", 0.1241, 0.2342, 0.7525], ["H", "8j", 0.1435, 0.2612, 0.3952], ["H", "8j", 0.2186, 0.0532, 0.1994], ["H", "8j", 0.256, 0.3387, 0.7079], ["S", "8j", 0.0904, 0.4256, 0.2232]], "relaxed_in": "r²SCAN+rVV10", "starting_structure": "a measured one from the Crystallography Open Database"}, "ground_state": {"method": "r²SCAN+rVV10", "program": "dft", "energy_above_hull_meV_per_atom": 201, "magnetic_order": "none"}, "notes_on_the_results": {"notes": ["Every transition is moved up by 0.25 eV, which makes the least direct gap 1.25 eV, as in HSE06. That is also its band gap.", "The transition across r²SCAN+rVV10's least direct gap, at the zone-boundary point k = (0, 0, 0.5), is weak: its Kane energy 2|p|²/m is 0.57 eV, as a mean over polarisations. The first transition at that point whose mean Kane energy is 1 eV or more lies 0.53 eV higher.", "Some polarisation reaches 1 per μm at 1.25 eV, and at 3.48 eV all of them do, a spread of 2.23 eV. The first polarisation lies along b and the last at 27° from c, 90° apart. In between, the strongest absorption falls back to 0.00 per μm, at 2.82 eV.", "Up to 8 eV, the mean ε₂, smoothed by 0.1 eV, has 6 peaks, of which the lowest in energy and the most prominent are 14 at 2.0 eV, 6.5 at 2.6 eV, 5.5 at 5.5 eV and 3.5 at 7.7 eV.", "Light of 589 nm lies above the direct gap, so the index there is the real part of a complex one, which we haven't tested and which can change fast with the wavelength. The mean index doesn't rise from 656 nm to 486, where it is 3.23 and 2.16, so it has no Abbe number.", "The mean indices, the absorption, its onsets and the efficiency are from n and k averaged over the three principal polarisations, whose permittivities are the eigenvalues of the complex tensor. The electronic permittivity is the mean of those eigenvalues in the static limit, and so needn't be the mean index squared. At 589 nm the three polarisations have indices of 0.03, 1.66 and 3.32, and coefficients 4πk/λ of 27, 0.80 and 148 per μm. The principal polarisations aren't all linear here, so their indices differ from those of linear ones, which give the birefringence. The onsets that are given for single polarisations are for linear ones, which needn't be these. Where the polarisations differ much, a real film or powder can be far from their mean, depending on its grains' size and orientation. For the first polarisation, ε₁ is negative, and a flat face would reflect 96% of the light, so the coefficient says how fast light dies away inside the crystal, and not how much of a beam is absorbed. No mean absorption is given at that wavelength, since at least one polarisation both absorbs and has a negative ε₁, with a reflectance of over 90%, so its coefficient is no fair measure of its absorption. Strong transitions at lower photon energies push at least one polarisation's ε₁ near or below zero there. Local fields and those transitions' lifetimes would move and weaken that resonance, so the values at this wavelength are only rough.", "Sunlight (AM1.5G) offers 37.6 mA/cm² above the band gap of 1.25 eV, of which a film 500 nm thick on a mirror, with no reflection at its front, absorbs 36.5. With only the radiative loss of a perfect absorber with that gap, a film's efficiency would be 32.0%.", "At photon energies where a polarisation has a negative ε₁ and an ε₂ under 0.05, it reflects light and hardly absorbs it, so its k counts as zero in the absorption, the onsets and the efficiency.", "The remaining notes are on the crystal's structure and ground state.", "In our tests on crystals of molecules, so narrow a gap in r²SCAN+rVV10 was typically 25 to 40% narrower than HSE06's, which may itself be too narrow."]}, "run_times": {"this_property": ["HSE06 single point with band energies (60 atoms, 24 k-points, bands at 2 k-points): 41 s on 32 vCPUs (AMD EPYC).", "r²SCAN+rVV10 single point with independent-particle optics (60 atoms, 36 k-points, 243 bands, k·p interpolation between the k-points): 42 s on 16 vCPUs (AMD EPYC).", "r²SCAN+rVV10 single point with independent-particle optics (60 atoms, 36 k-points, 1 k-point for the optics, 73 empty bands): 41 s on 16 vCPUs (AMD EPYC).", "Together these used 44 vCPU-minutes."]}}